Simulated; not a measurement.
{"formula": "ZnMnTeSe", "space_group": "R3m", "property": "effective masses", "method": {"name": "r²SCAN+rVV10 without spin–orbit coupling or phonons, as the bare bands' conductivity masses, averaged over each edge's carriers at 300 K", "program": "The DFT code and BoltzTraP2 26.3.1", "known_error": "We have no test on magnets, whose masses depend strongly on the functional."}, "notes": ["A carrier's mass is the harmonic mean over directions.", "The distance to the next band is the least at one k-point, among the states within 0.1 eV of the edge.", "The masses are averaged over magnetic domains.", "Spin–orbit coupling on its heavy atoms can change the masses markedly.", "The moments are held in their order, which a real crystal may have lost at 300 K. Another order, even of nearly the same energy, can halve or double a heavy mass.", "The remaining notes are on the crystal's structure and ground state.", "Without a U, the gap in r²SCAN+rVV10 of a compound with moments on an open d shell can be several times too narrow.", "With spin–orbit coupling a gap in r²SCAN+rVV10 is usually too narrow, so it needn't be nearer the real one than the gap without.", "r²SCAN+rVV10 can choose the wrong magnetic order, or give one to a crystal that really has none."], "caution": "The crystal's structure or ground state is in some doubt; see the notes after the results.", "structure": {"cell": {"a": 4.222, "c": 20.557}, "sites": [["Zn", "3a", 0, 0, 0], ["Mn", "3a", 0, 0, 0.4881], ["Te", "3a", 0, 0, 0.6211], ["Se", "3a", 0, 0, 0.1193]], "relaxed_in": "r²SCAN+rVV10", "starting_structure": "a calculated one from the Alexandria database"}, "values": {"electron_mass_mₑ": 1.3, "electron_masses_by_direction_mₑ": {"in the ab plane": 2.6, "along c": 0.65}, "electron_density_of_states_mass_mₑ": 3.2, "effective_density_of_conduction_states_at_300_K_per_cm3": 1.4e+20, "distance_to_the_next_conduction_band_of_its_spin_eV": 0.14, "hole_mass_mₑ": 0.6, "hole_masses_by_direction_mₑ": {"in the ab plane": 0.42, "along c": 3.5}, "hole_density_of_states_mass_mₑ": 1.1, "effective_density_of_valence_states_at_300_K_per_cm3": 2.7e+19, "distance_to_the_next_valence_band_of_its_spin_eV": 0.01}, "ground_state": {"method": "r²SCAN+rVV10", "program": "dft", "energy_above_hull_meV_per_atom": 37, "magnetic_order": "antiferromagnetic"}, "notes_on_the_results": {"notes": ["The magnetic cell is twice as large as the crystal's primitive cell. That folds the bands, so the next band can be the same one, brought from another wavevector.", "The remaining notes are on the crystal's structure and ground state.", "A non-collinear magnetic order, of which none was calculated, is likely to be lower.", "In its magnetic order, a distortion strains the crystal by up to 0.3%, which is averaged out in the structure that is given."]}, "run_times": {"this_property": ["r²SCAN+rVV10 single point with band energies, 5 runs (8 atoms, 200 k-points, spin-polarised): from 24 s (bands at 80 k-points) to 41 s (bands at 320 k-points) on 16 vCPUs (AMD EPYC), summing to 2.7 min.", "BoltzTraP2, band interpolation and Boltzmann transport (8 atoms, 12 bands, 600 irreducible k-points): 10 s on 4 vCPUs (AMD EPYC).", "Together these used 43 vCPU-minutes."]}}